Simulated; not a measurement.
{"formula": "K2SrNi(NO2)6", "space_group": "Fm-3", "property": "band gap and magnetic moments under pressure", "method": {"name": "r²SCAN+U (U = 2.4 eV on Ni), from cells of slightly less and more volume with the shape and atoms relaxed, at 0 K", "program": "dft", "known_error": "In our tests of r²SCAN on nine mostly stiff crystals without moments, the gap's dE/d ln V was on average 1.0 eV from the measured one and its dE/dP 7 meV per GPa, though a soft crystal's error per GPa can be many times that, and those tests say nothing of a magnet's slopes."}, "notes": ["The remaining notes are on the crystal's structure and ground state.", "In our tests on oxides of divalent Mn or Ni, the gap in r²SCAN with a U was mostly too narrow, by up to 1.8 eV.", "r²SCAN+U can choose the wrong magnetic order, or give one to a crystal that really has none."], "caution": "The crystal's structure or ground state is in some doubt; see the notes after the results.", "structure": {"cell": {"a": 10.48}, "sites": [["K", "8c", 0.25, 0.25, 0.25], ["Sr", "4a", 0, 0, 0], ["Ni", "4b", 0.5, 0.5, 0.5], ["N", "24e", 0.3014, 0, 0], ["O", "48h", 0, 0.1015, 0.2394]], "relaxed_in": "r²SCAN+U (U = 2.4 eV on Ni)", "starting_structure": "a measured one from the Crystallography Open Database"}, "values": {"gap_slope_with_pressure_meV_per_GPa": -76.3, "gap_slope_with_log_volume_eV": 2.9, "least_direct_gap_slope_with_log_volume_eV": 2.76, "log_moment_slope_with_log_volume": -0.09, "hydrostatic_bulk_modulus_GPa": 38.1}, "ground_state": {"method": "r²SCAN+U", "program": "dft", "energy_above_hull_meV_per_atom": 111, "band_gap_eV": 2.27, "magnetic_order": "ferromagnetic", "kind_of_order_is_decided_in_this_method": false}, "notes_on_the_results": {"notes": ["With 2% less and more volume (steps of 0.02 in ln V), and the shape and atoms relaxed, in the same magnetic order, the pressure changes by +0.80 and −0.72 GPa, which is a bulk modulus of 38.1 GPa.", "The r²SCAN+U gap changes by −58 meV when squeezed and by +58 meV when stretched, so dE/d ln V is 2.90 eV and dE/dP is −76.3 meV per GPa.", "The least direct gap changes by −55 meV when squeezed and by +56 meV when stretched, so its dE/d ln V is 2.76 eV and its dE/dP is −72.5 meV per GPa.", "The integral of the spin density's size, which is 0.10 μB per atom, changes by +0.17% when squeezed and by −0.18% when stretched, so d ln m/d ln V is −0.09. The net moment doesn't change.", "The remaining notes are on the crystal's structure and ground state.", "The magnetic order is undecided, since the lowest states are too close to rank with confidence. The spins lie 7.4 Å or more apart and hardly couple, so they would be paramagnetic at all but the lowest temperatures.", "The gap depends on the order: in r²SCAN+U and on the same k-points, another state, with opposed spins and no net moment, has a gap that is 0.06 eV wider."]}, "run_times": {"this_property": ["r²SCAN+U relaxation in a fixed cell, 3 runs (22 atoms, 5×5×5 k-mesh, spin-polarised): from 11 s (2 steps) to 20 s (4 steps) on 16 vCPUs (AMD EPYC), summing to 46 s.", "r²SCAN+U single point with band energies, 3 runs (22 atoms, 5×5×5 k-mesh, bands at 9 k-points, spin-polarised): 8 to 9 s each on 16 vCPUs (AMD EPYC), summing to 26 s.", "Together these used 19 vCPU-minutes."]}}